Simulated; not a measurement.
{"material": "amorphous SiO₂/largely crystalline HfO₂ with an oxide layer of 50% Ga and 50% Sn", "family": "dipole layers between amorphous silica and largely crystalline hafnia", "design": {"dopant": "Sn", "codopant": "Ga", "share": 50}, "added_cations_1e14_per_cm2": {"Ga": 3.63, "Sn": 3.63}, "method": "Learned potentials made this structure. NEP89 quenched the two films, and PET-MAD relaxed them, and then, with every mass set to 25 u, melted the middle of the stack at 5000 K, held it at 3200 K for 4.5 ps, cooled it to 1400 K in 9 ps and then to 100 K, and relaxed it. r²SCAN at 500 eV (PAW, Γ point, dipole correction) then relaxed it for up to 12 steps, towards 0.12 eV/Å. Atoms tagged 0 stayed where the potentials put them, and those tagged 2 moved as one body. The undoped stacks' and crystalline oxides' values were calculated beforehand in the DFT code, with the same PAW files. A threshold shift is the vacuum step of a blank, which is the same stack with a layer of HfO₂, less this stack's.", "check_against_measurements": "This method missed its check: for six elements, differences between mean shifts were 0.32 V off, where 0.25 was allowed and predicting no change gives 0.44. That supports a large change's direction, and not its size. The other quantities are unchecked. No measured shift was compared for Ga. No measured shift was compared for Sn.", "limits": "There is no silicon channel, gate metal or fixed charge, and the layer was put at the interface by hand. The potentials have no explicit long-range electrostatics. PET-MAD's energies favour large dipoles more than r²SCAN's do, so it probably exaggerates differences between layers. The slab's free faces can set its gap. The melt's height is fixed by an assumed volume for each oxide, which the added thickness mostly repeats.", "note": "This is one small glass. Its step scatters from glass to glass by 0.6 to 1.2 V, depending on the layer, so only the mean of many is a prediction. A state's shares are as the DFT code divides it among the atoms, and another division would give other shares.", "zero_of_the_shifts": "The blank only adds HfO₂ to HfO₂, which should shift nothing, yet its vacuum step lies 0.26 ± 0.05 V from that of the stack with no layer, for an unknown cause. So the zero of these shifts is unsure by about that much, and those from the blank were mostly more negative than the measured ones.", "threshold_shift_of_all_cells_V": {"mean": 0.035, "standard_error": 0.071, "cells": 122, "mean_from_the_stack_with_no_layer": 0.296}, "r2SCAN": {"vacuum_step_hafnia_less_silica_eV": -1.715, "slab_gap_eV": 3.395, "highest_filled_state_shares": {"O": 0.96, "Si": 0.0, "Hf": 0.03, "Sn": 0.01, "Ga": 0.0}, "lowest_empty_state_shares": {"O": 0.56, "Si": 0.02, "Hf": 0.06, "Sn": 0.3, "Ga": 0.06}, "threshold_shift_V": 0.333, "largest_force_left_eV_per_angstrom": 0.044, "dopants": {"Ga": {"effective_coordination_number": 3.95, "oxygen_bond_angstrom": 1.871, "share_of_its_oxygens_on_Si": 0.25, "share_of_its_oxygens_on_Hf": 0.75}, "Sn": {"effective_coordination_number": 4.91, "oxygen_bond_angstrom": 2.033, "share_of_its_oxygens_on_Si": 0.26, "share_of_its_oxygens_on_Hf": 0.68}}, "Si_O_Si_bridges": 44, "oxygens_on_one_Si": 8, "O_O_bonds": 0}, "structure_from_the_learned_potentials": {"cell_angstrom": [10.5, 10.5, 29.0], "elements": "O O O O O O O O Si O Si O O O Si O Si O O Si O Si O O Si Si Si O O O Si O O O Si O Si O O O Si O O O O O O O O Si Si Si Si O Si O O O O Si O O Si O Si O Si O O O Si Si Hf O O Hf Hf O O O O Hf O O O O O Hf O Hf O O O O Hf O O Hf O Hf O Hf O O O O O O Hf O O O O Hf Hf Hf O Hf O O Hf O O O Hf O Hf O O O Hf Hf O O Hf O Hf O O O Hf O Hf O O O Sn Ga O O O O Ga O O Sn O O O O O Sn Ga Sn Ga O", "tags": "0010101011011011001010000001111001010101011010001010001011110011101010112121222212122121111211212112121222112222121121221121221221221121111212111111111111111111111111", "positions_angstrom": [[5.346, 7.885, 5.56], [6.791, 5.822, 5.961], [9.674, 0.501, 9.578], [0.037, 2.566, 6.776], [5.267, 5.967, 13.98], [3.437, 4.273, 8.195], [8.648, 4.286, 12.084], [1.665, 0.792, 5.808], [4.53, 10.055, 13.052], [7.835, 2.235, 10.381], [1.586, 2.216, 6.57], [7.222, 4.707, 9.937], [1.564, 9.627, 9.901], [2.336, 8.826, 7.306], [8.068, 0.828, 9.559], [1.956, 3.786, 10.064], [7.77, 0.373, 6.409], [4.191, 5.452, 5.936], [7.896, 0.211, 14.698], [1.474, 7.513, 7.783], [6.188, 3.541, 12.142], [8.383, 5.905, 6.23], [7.542, 0.557, 8.004], [5.347, 9.317, 7.756], [9.937, 8.491, 6.02], [5.214, 8.133, 8.871], [2.143, 9.734, 5.945], [0.766, 4.725, 12.157], [5.39, 9.094, 12.063], [3.928, 8.445, 9.751], [0.354, 10.46, 10.57], [5.153, 6.782, 7.956], [8.458, 3.424, 8.095], [2.702, 2.889, 12.394], [2.932, 2.97, 9.01], [3.395, 0.31, 12.202], [5.375, 6.476, 6.359], [7.826, 8.373, 12.214], [8.534, 5.994, 7.855], [2.488, 8.002, 11.865], [9.028, 3.075, 6.597], [7.24, 10.341, 10.536], [9.78, 5.132, 9.95], [8.937, 9.77, 6.11], [9.8, 6.807, 12.129], [9.098, 7.178, 5.483], [3.725, 9.862, 5.504], [1.899, 6.135, 7.003], [5.481, 0.732, 13.64], [8.52, 4.809, 8.966], [6.753, 8.96, 11.186], [2.922, 4.879, 6.764], [5.168, 9.394, 6.128], [10.449, 7.977, 7.475], [9.418, 8.339, 12.54], [0.84, 8.941, 5.241], [6.439, 7.99, 9.92], [1.146, 1.217, 11.221], [10.138, 9.464, 11.616], [2.212, 4.246, 11.617], [6.382, 10.398, 5.695], [2.355, 1.893, 7.956], [2.422, 8.3, 10.291], [3.624, 1.936, 10.098], [6.526, 1.116, 14.802], [8.192, 1.866, 5.901], [2.737, 1.569, 11.458], [2.261, 3.598, 5.972], [1.716, 7.171, 9.347], [8.988, 4.465, 5.746], [9.872, 5.278, 11.583], [7.442, 3.622, 11.142], [3.874, 2.355, 23.334], [9.759, 5.657, 19.121], [2.585, 4.108, 23.704], [2.668, 8.714, 15.884], [1.209, 4.107, 22.234], [0.086, 9.357, 21.937], [7.866, 5.85, 21.743], [7.861, 9.352, 21.743], [5.468, 5.884, 18.954], [3.871, 9.355, 23.334], [7.172, 2.665, 17.745], [5.34, 5.856, 21.936], [5.025, 7.605, 23.755], [7.029, 4.057, 19.993], [2.613, 9.355, 21.751], [5.502, 3.959, 18.253], [6.596, 9.509, 18.068], [8.242, 3.741, 16.302], [1.383, 10.154, 15.448], [7.831, 7.604, 23.695], [6.546, 0.684, 19.986], [9.089, 0.365, 19.693], [1.208, 7.608, 22.236], [2.37, 5.452, 18.259], [2.58, 0.605, 23.705], [2.644, 9.346, 19.601], [1.444, 7.524, 20.107], [3.876, 5.855, 23.332], [3.848, 0.505, 19.792], [6.46, 4.107, 22.229], [7.374, 5.261, 17.449], [10.271, 7.608, 23.759], [5.027, 4.106, 23.756], [2.583, 7.608, 23.707], [1.407, 3.845, 20.1], [10.155, 4.228, 16.86], [9.119, 9.355, 23.326], [2.616, 5.859, 21.75], [0.089, 2.357, 21.938], [5.335, 9.357, 21.939], [3.97, 7.927, 19.713], [9.121, 2.356, 23.327], [5.041, 0.353, 18.131], [0.105, 0.69, 18.418], [5.022, 0.606, 23.758], [2.837, 2.364, 19.556], [7.829, 0.608, 23.692], [10.27, 0.606, 23.756], [6.043, 6.396, 15.963], [5.947, 0.513, 16.201], [7.832, 4.108, 23.704], [6.774, 7.645, 20.207], [6.452, 0.607, 22.226], [7.863, 2.364, 21.743], [7.766, 9.333, 19.644], [0.092, 5.858, 21.943], [10.274, 4.105, 23.758], [1.355, 0.743, 20.066], [1.206, 0.607, 22.234], [9.121, 5.854, 23.329], [1.364, 7.312, 16.79], [2.199, 4.02, 15.423], [6.455, 7.607, 22.226], [0.932, 9.353, 18.39], [3.549, 6.008, 19.791], [4.131, 3.945, 19.852], [2.41, 6.866, 14.644], [2.614, 2.353, 21.752], [7.63, 6.03, 19.422], [5.337, 2.357, 21.938], [7.922, 2.191, 19.654], [9.672, 2.614, 18.884], [3.357, 5.355, 11.845], [1.494, 2.173, 17.805], [9.973, 10.498, 15.063], [6.34, 4.351, 13.725], [3.913, 9.004, 14.142], [9.769, 8.78, 14.052], [4.37, 2.246, 18.022], [3.504, 9.713, 17.524], [0.227, 4.144, 18.734], [9.214, 10.242, 16.944], [4.219, 7.225, 16.418], [2.847, 5.648, 16.304], [6.858, 2.708, 14.858], [8.854, 7.888, 18.767], [7.095, 7.986, 15.825], [4.801, 4.697, 16.537], [10.019, 2.022, 15.454], [3.59, 6.873, 13.086], [0.949, 2.992, 16.136], [0.281, 7.364, 18.476], [7.459, 9.635, 16.4], [7.502, 5.082, 14.958]]}, "structure_after_r2SCAN": {"cell_angstrom": [10.5, 10.5, 29.0], "elements": "O O O O O O O O Si O Si O O O Si O Si O O Si O Si O O Si Si Si O O O Si O O O Si O Si O O O Si O O O O O O O O Si Si Si Si O Si O O O O Si O O Si O Si O Si O O O Si Si Hf O O Hf Hf O O O O Hf O O O O O Hf O Hf O O O O Hf O O Hf O Hf O Hf O O O O O O Hf O O O O Hf Hf Hf O Hf O O Hf O O O Hf O Hf O O O Hf Hf O O Hf O Hf O O O Hf O Hf O O O Sn Ga O O O O Ga O O Sn O O O O O Sn Ga Sn Ga O", "tags": "0010101011011011001010000001111001010101011010001010001011110011101010112121222212122121111211212112121222112222121121221121221221221121111212111111111111111111111111", "positions_angstrom": [[5.346, 7.885, 5.56], [6.791, 5.822, 5.961], [9.612, 0.398, 9.612], [0.037, 2.566, 6.776], [5.134, 5.856, 13.912], [3.437, 4.273, 8.195], [8.605, 4.233, 12.071], [1.665, 0.792, 5.808], [4.399, 9.932, 12.982], [7.827, 2.21, 10.358], [1.586, 2.216, 6.57], [7.212, 4.699, 9.924], [1.509, 9.571, 9.888], [2.336, 8.826, 7.306], [8.025, 0.788, 9.568], [1.914, 3.735, 10.052], [7.77, 0.373, 6.409], [4.191, 5.452, 5.936], [7.707, 0.05, 14.565], [1.474, 7.513, 7.783], [6.125, 3.474, 12.061], [8.383, 5.905, 6.23], [7.542, 0.557, 8.004], [5.347, 9.317, 7.756], [9.937, 8.491, 6.02], [5.214, 8.133, 8.871], [2.143, 9.734, 5.945], [0.719, 4.604, 12.174], [5.359, 8.991, 12.071], [3.916, 8.44, 9.744], [0.317, 10.404, 10.584], [5.153, 6.782, 7.956], [8.458, 3.424, 8.095], [2.686, 2.803, 12.371], [2.932, 2.97, 9.01], [3.304, 0.179, 12.078], [5.375, 6.476, 6.359], [7.824, 8.317, 12.137], [8.534, 5.994, 7.855], [2.436, 7.943, 11.83], [9.028, 3.075, 6.597], [7.152, 10.341, 10.551], [9.782, 5.083, 9.951], [8.937, 9.77, 6.11], [9.8, 6.735, 12.099], [9.098, 7.178, 5.483], [3.725, 9.862, 5.504], [1.899, 6.135, 7.003], [5.276, 0.65, 13.582], [8.52, 4.809, 8.966], [6.717, 8.93, 11.174], [2.922, 4.879, 6.764], [5.168, 9.394, 6.128], [10.449, 7.977, 7.475], [9.393, 8.25, 12.514], [0.84, 8.941, 5.241], [6.44, 7.97, 9.9], [1.11, 1.193, 11.161], [10.157, 9.442, 11.705], [2.166, 4.16, 11.611], [6.382, 10.398, 5.695], [2.355, 1.893, 7.956], [2.406, 8.27, 10.266], [3.632, 1.926, 10.082], [6.359, 0.978, 14.716], [8.192, 1.866, 5.901], [2.708, 1.507, 11.399], [2.261, 3.598, 5.972], [1.712, 7.135, 9.333], [8.988, 4.465, 5.746], [9.85, 5.198, 11.583], [7.412, 3.589, 11.108], [3.613, 2.127, 23.189], [9.508, 5.462, 18.997], [2.324, 3.88, 23.559], [2.44, 8.53, 15.778], [0.948, 3.879, 22.09], [-0.175, 9.129, 21.793], [7.605, 5.622, 21.599], [7.6, 9.124, 21.598], [5.208, 5.664, 18.806], [3.61, 9.127, 23.19], [6.952, 2.468, 17.617], [5.078, 5.628, 21.792], [4.764, 7.377, 23.611], [6.772, 3.831, 19.865], [2.351, 9.127, 21.607], [5.256, 3.742, 18.108], [6.345, 9.273, 17.923], [8.045, 3.564, 16.203], [1.188, 10.021, 15.396], [7.569, 7.376, 23.551], [6.287, 0.462, 19.832], [8.828, 0.156, 19.546], [0.947, 7.38, 22.091], [2.154, 5.217, 18.093], [2.319, 0.377, 23.561], [2.408, 9.118, 19.456], [1.172, 7.291, 19.956], [3.615, 5.627, 23.187], [3.6, 0.286, 19.664], [6.199, 3.878, 22.084], [7.146, 5.056, 17.356], [10.01, 7.38, 23.615], [4.766, 3.878, 23.612], [2.321, 7.38, 23.563], [1.169, 3.649, 19.96], [9.965, 4.049, 16.741], [8.858, 9.127, 23.182], [2.355, 5.631, 21.606], [-0.172, 2.129, 21.793], [5.074, 9.129, 21.794], [3.707, 7.688, 19.612], [8.86, 2.128, 23.183], [4.815, 0.145, 18.022], [-0.137, 0.492, 18.302], [4.761, 0.378, 23.614], [2.598, 2.145, 19.416], [7.568, 0.38, 23.547], [10.008, 0.378, 23.611], [5.852, 6.235, 15.91], [5.782, 0.362, 16.111], [7.571, 3.88, 23.56], [6.533, 7.425, 20.063], [6.191, 0.379, 22.082], [7.602, 2.136, 21.599], [7.511, 9.11, 19.495], [-0.169, 5.63, 21.798], [10.013, 3.876, 23.613], [1.106, 0.528, 19.932], [0.945, 0.379, 22.089], [8.86, 5.626, 23.185], [1.149, 7.128, 16.67], [1.996, 3.833, 15.283], [6.194, 7.379, 22.081], [0.677, 9.146, 18.268], [3.286, 5.767, 19.652], [3.892, 3.718, 19.728], [2.235, 6.697, 14.518], [2.353, 2.125, 21.608], [7.388, 5.801, 19.314], [5.076, 2.129, 21.794], [7.68, 1.972, 19.512], [9.433, 2.423, 18.762], [3.297, 5.284, 11.799], [1.261, 1.968, 17.677], [9.783, 10.368, 14.968], [6.187, 4.242, 13.657], [3.757, 8.874, 14.062], [9.641, 8.605, 14.068], [4.126, 2.029, 17.887], [3.282, 9.489, 17.416], [-0.008, 3.956, 18.599], [8.99, 10.085, 16.825], [4.009, 7.038, 16.316], [2.66, 5.456, 16.152], [6.707, 2.562, 14.767], [8.6, 7.69, 18.592], [6.884, 7.822, 15.7], [4.593, 4.485, 16.383], [9.804, 1.872, 15.327], [3.502, 6.796, 13.035], [0.753, 2.815, 16.016], [0.02, 7.172, 18.318], [7.245, 9.467, 16.271], [7.337, 4.945, 14.894]]}, "run_times": ["melt and quench of 2 cells with the learned potential PET-MAD, 64 runs (166 atoms): 2,485 to 5,979 s each on 4 vCPUs (AMD EPYC, Intel Xeon).", "r²SCAN relaxation, 128 runs (166 atoms): 150 to 1,558 s each on 16 vCPUs (AMD EPYC, Intel Xeon).", "HSE06 single point, 4 runs (166 atoms): 434 to 637 s each on 16 vCPUs (AMD EPYC)."]}